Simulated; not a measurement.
{"series": "Core levels after adsorption of OHx on amorphous InGaZnO₄ with 6.9 OH per nm²", "what_changes": "the number of H", "about": "These values are gathered from the members' own records, and the series may have further members that aren't given here. A pair of members is compared in the methods that have both. The methods disagree on it if two put it in opposite orders, each by more than any stated margin, and it's otherwise too close to tell if one is within that margin. Signs are counted likewise. A percentage is null where the mean size is within the margin. Agreement between methods doesn't show that they're right.", "quantities": [{"quantity": "O 1s binding energy from the clean face's vacuum level, in eV", "methods_and_checks": ["Plane-wave PAW DFT in VASP 6.6.1, as the difference of total energies with and without a core hole, corrected on a surface for the hole's periodic images. Each functional takes the same structure, which r²SCAN+rVV10 in our DFT code relaxed, mostly from a learned potential's proposal. Each element's binding energies are tied to one measured line, so the functionals' agreement on their size shows little, and it's their changes between members that test them. The runs have a frozen core, and on our test molecules r²SCAN's 2p shifts of Al, Si, P and S were on average 6 to 7% larger than all-electron PySCF's, by up to 0.6 eV, and some metals' were off by as large a share or more. A small shift whose initial- and final-state parts nearly cancel can be off by a larger one. A member with unlike atoms of an element gives the sort that its note names. Unless the quantity names an element, that atom can be of another element from one member to the next, as the one that binds comes first. Outside metals each face has its own zero, its vacuum level, so a change of binding energy between faces includes that of their potentials, and spectra wouldn't show it as it stands. Members can differ in their site and coverage, and their own records have the known errors."], "members": [{"member": "O", "note": "1s of O, bonded to O and Ga of the surface; its own record has a doubt; its sort is unchecked against measurements. Its energy was slow to settle, probably as electrons drifted into a level that the hole pulls down, so every functional's value may include some or all of that transfer.", "r²SCAN": 536.29, "HSE06": 536.46, "PBEsol": 536.35}, {"member": "H2O", "note": "1s of O in H2O, bonded to 2 H, and to Ga of the surface; its sort is unchecked against measurements", "r²SCAN": 537.72, "HSE06": 537.76, "PBEsol": 537.56}], "agreement": {"margin": 0.1, "all methods": {"on_each_member's_sign": {"agree": 2, "disagree": 0}, "on_each_pair's_order": {"agree": 1, "disagree": 0}}, "HSE06 against r²SCAN": {"on_each_member's_sign": {"agree": 2, "disagree": 0}, "on_each_pair's_order": {"agree": 1, "disagree": 0}, "mean_difference": 0.105, "mean_absolute_difference_as_percent_of_the_mean_size": 0.0, "mean_absolute_difference_in_changes_between_members_as_percent_of_their_mean_size": 9.1}, "PBEsol against r²SCAN": {"on_each_member's_sign": {"agree": 2, "disagree": 0}, "on_each_pair's_order": {"agree": 1, "disagree": 0}, "mean_difference": -0.05, "mean_absolute_difference_as_percent_of_the_mean_size": 0.0, "mean_absolute_difference_in_changes_between_members_as_percent_of_their_mean_size": 15.4}}}, {"quantity": "shift from the substrate's own line, of a surface atom that the species has changed, in eV", "methods_and_checks": ["Plane-wave PAW DFT in VASP 6.6.1, as the difference of total energies with and without a core hole, corrected on a surface for the hole's periodic images. Each functional takes the same structure, which r²SCAN+rVV10 in our DFT code relaxed, mostly from a learned potential's proposal. Each element's binding energies are tied to one measured line, so the functionals' agreement on their size shows little, and it's their changes between members that test them. The runs have a frozen core, and on our test molecules r²SCAN's 2p shifts of Al, Si, P and S were on average 6 to 7% larger than all-electron PySCF's, by up to 0.6 eV, and some metals' were off by as large a share or more. A small shift whose initial- and final-state parts nearly cancel can be off by a larger one. A member with unlike atoms of an element gives the sort that its note names. Unless the quantity names an element, that atom can be of another element from one member to the next, as the one that binds comes first. Outside metals each face has its own zero, its vacuum level, so a change of binding energy between faces includes that of their potentials, and spectra wouldn't show it as it stands. Members can differ in their site and coverage, and their own records have the known errors."], "members": [{"member": "O", "note": "1s of surface O bonded to Zn and Ga, and to O of the species; its sort is unchecked against measurements", "r²SCAN": 2.41, "HSE06": 2.45, "PBEsol": 2.43}, {"member": "H2O", "note": "2p3/2 of surface Ga bonded to 4 O, and to O of the species; its sort is unchecked against measurements", "r²SCAN": 0.51, "HSE06": 0.55, "PBEsol": 0.5}], "agreement": {"margin": 0.1, "all methods": {"on_each_member's_sign": {"agree": 2, "disagree": 0}, "on_each_pair's_order": {"agree": 1, "disagree": 0}}, "HSE06 against r²SCAN": {"on_each_member's_sign": {"agree": 2, "disagree": 0}, "on_each_pair's_order": {"agree": 1, "disagree": 0}, "mean_difference": 0.04, "mean_absolute_difference_as_percent_of_the_mean_size": 2.7, "mean_absolute_difference_in_changes_between_members_as_percent_of_their_mean_size": 0.0}, "PBEsol against r²SCAN": {"on_each_member's_sign": {"agree": 2, "disagree": 0}, "on_each_pair's_order": {"agree": 1, "disagree": 0}, "mean_difference": 0.005, "mean_absolute_difference_as_percent_of_the_mean_size": 1.0, "mean_absolute_difference_in_changes_between_members_as_percent_of_their_mean_size": 1.6}}}]}